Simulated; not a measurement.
{"formula": "Sc4Ir2In5", "space_group": "P2/m", "property": "orbital make-up of the electronic states", "method": {"name": "r²SCAN, with Löwdin's projections of the states", "program": "our DFT code", "known_error": "In our tests on 61 crystals, our DFT code and VASP agreed within 0.05 eV on a centre and 1 point on a share nine times in ten, but another choice of orbitals often changes a share by 10 to 60% of itself, and typically moves a centre by 0.1 eV, or by 0.3 for an early metal's d and 0.7 for a metal's p."}, "notes": ["Our DFT code projects the states on free atoms' orbitals, made orthogonal by Löwdin's method, and our own script averages over energy, so counts and shares are approximate.", "A shell's centre is the mean energy of the middle 80% of its filled states, over all its element's atoms, and its marks are the means around their 10% and 90% points. Its count includes its share of the bonds, so a formally empty shell has one too.", "Energies are from the Fermi level, and states are counted down to −12 eV, or −17 for Sc 3d, In 5s and In 5p. A shell may have gaps between its marks, so its centre is a mean and needn't be a level. Weight in a distant band can pull a mark far out, and the centre too.", "Densities of states are of both spins, and are converged to about 5%, except beside narrow peaks and in dips. Those at the Fermi level are averaged over about 0.1 eV, so beside a steep edge they take in its tail.", "The rest of the states lies in shells that aren't named, such as most elements' outer s, or in no orbital, as between the atoms. Most metals' empty p shells aren't projected on, so their neighbours' counts and shares take in part of that weight.", "The d shell of Sc is wide enough to take in part of the neighbours' states, so its weight in the filled states and at the Fermi level can be too high.", "These states are calculated without spin–orbit coupling, which would split In 5p and Ir 5d."], "values": {"filled_shells": {"Sc 3d": {"electrons_per_atom": 1.9, "centre_eV": -2.12, "lower_mark_eV": -4.9, "upper_mark_eV": -0.3}, "Ir 5d": {"electrons_per_atom": 8.0, "centre_eV": -2.83, "lower_mark_eV": -4.2, "upper_mark_eV": -1.4}, "In 5s": {"electrons_per_atom": 1.2, "centre_eV": -5.64, "lower_mark_eV": -8.2, "upper_mark_eV": -2.0}, "In 5p": {"electrons_per_atom": 2.2, "centre_eV": -2.78, "lower_mark_eV": -6.7, "upper_mark_eV": -0.5}}, "states_at_the_fermi_level_per_eV_per_atom": 0.54, "mean_states_per_eV_per_atom_in_ranges_from_the_fermi_level": {"−1.5 to 0 eV": 0.58, "−0.3 to 0 eV": 0.57, "0 to 0.3 eV": 0.53, "0 to 1.5 eV": 0.46}, "shares_at_the_fermi_level_percent": {"Sc 3d": 44, "In 5p": 35, "Ir 5d": 8, "In 5s": 4, "the rest": 9}, "states_at_the_fermi_level_per_eV_per_atom_of_its_element": {"Sc 3d": 0.65, "Ir 5d": 0.24, "In 5s": 0.045, "In 5p": 0.41}}, "structure": {"cell": {"a": 7.604, "b": 3.246, "c": 9.456, "beta": 94.39}, "sites": [["Sc", "2m", 0.2944, 0, 0.5615], ["Sc", "2m", 0.3172, 0, 0.1463], ["Ir", "2n", 0.4184, 0.5, 0.3569], ["In", "1b", 0, 0.5, 0], ["In", "2n", 0.0407, 0.5, 0.3311], ["In", "2n", 0.3357, 0.5, 0.8549]], "relaxed_in": "r²SCAN", "starting_structure": "a calculated one from the Alexandria database"}, "ground_state": {"method": "r²SCAN", "program": "our DFT code", "energy_above_hull_meV_per_atom": 9, "magnetic_order": "none"}, "notes_on_the_results": {"notes": ["Within 1.5 eV of the Fermi level the density of states, per eV and atom and averaged over about 0.1 eV, is highest (0.64) at −0.30 eV. Within 1.5 eV of the Fermi level it is lowest (0.36) at +0.75 eV."]}, "run_times": {"this_property": ["Our DFT code, r²SCAN single point with density of states (11 atoms, 220 k-points, 1,260-point k-mesh for the density of states): 41 s on 16 vCPUs (AMD EPYC)."]}}